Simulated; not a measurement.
{"formula": "CoNi2Pt8", "space_group": "C2/m", "property": "electric field gradients and quadrupole couplings", "method": {"name": "r²SCAN", "program": "our DFT code", "known_error": "These runs use our DFT code's usual PAW data, as the ground state did."}, "notes": ["The gradients are for atoms at rest. Vzz is the tensor's principal value of largest size. A coupling is the size of eQVzz/h, for the isotope's tabulated quadrupole moment Q (Stone, IAEA, INDC(NDS)-0833, 2021). A site's number counts its element's sites in the structure's order.", "Spin–orbit coupling is left out, which can move the gradients at and beside Pt. In our tests it moved some heavy elements' by next to nothing, and Bi's in Bi₂Se₃ by over half.", "The gradients are those of the magnetic state, whose order, uneven filling of the orbitals or slight distortion can give a site a gradient or an asymmetry that the structure's symmetry forbids. Where it makes a site's atoms differ, the largest is given. An NQR line leaves out the hyperfine field of that order, which would split it.", "The remaining notes are on the crystal's structure and ground state.", "r²SCAN puts the magnetic metals Cr, Fe and Co too low in energy beside many of their compounds, so one that has been made can seem unstable, most of all where that element is among its competing phases.", "r²SCAN can give a metal moments that are too large, or that the real one lacks, and can choose the wrong order."], "caution": "Some of these results are doubtful; see the notes after them.", "structure": {"cell": {"a": 13.816, "b": 3.875, "c": 6.113, "beta": 106.2}, "sites": [["Co", "2a", 0, 0, 0], ["Ni", "4i", 0.2745, 0, 0.3647], ["Pt", "4i", 0.0977, 0, 0.4533], ["Pt", "4i", 0.1811, 0, 0.919], ["Pt", "4i", 0.3602, 0, 0.8076], ["Pt", "4i", 0.4539, 0, 0.2705]], "relaxed_in": "r²SCAN", "starting_structure": "a calculated one from the Alexandria database"}, "values": {"sites": {"Co": {"Vzz_1e21_V_per_m2": -2.52, "asymmetry": 0.54, "isotope": "59Co", "quadrupole_coupling_size_MHz": 25.6, "highest_NQR_line_MHz": 5.33}, "Ni": {"Vzz_1e21_V_per_m2": 4.53, "asymmetry": 0.19, "isotope": "61Ni", "quadrupole_coupling_size_MHz": 17.8, "highest_NQR_line_MHz": 8.94}, "Pt1": {"Vzz_1e21_V_per_m2": 2.51, "asymmetry": 0.48, "Vzz_axis": "at 18° to its shortest bond (to Ni)"}, "Pt2": {"Vzz_1e21_V_per_m2": -2.42, "asymmetry": 0.87, "Vzz_axis": "at 47° to its shortest bond (to Ni)"}, "Pt3": {"Vzz_1e21_V_per_m2": -4.65, "asymmetry": 0.26, "Vzz_axis": "at 42° to its shortest bond (to Ni)"}, "Pt4": {"Vzz_1e21_V_per_m2": -2.64, "asymmetry": 0.88, "Vzz_axis": "at 30° to its shortest bond (to Ni)"}}}, "ground_state": {"method": "r²SCAN", "program": "our DFT code", "energy_above_hull_meV_per_atom": 26, "magnetic_order": "ferromagnetic"}, "notes_on_the_results": {"notes": ["By Löwdin's projections in our DFT code, Pt1's d orbitals hold 9.00 electrons, and dxy + dx²−y² − (dxz + dyz)/2 − dz² is −0.06, with z along the axis of Vzz; Pt3's d orbitals hold 8.98 electrons, and dxy + dx²−y² − (dxz + dyz)/2 − dz² is +0.07, with z along the axis of Vzz; Pt4's d orbitals hold 9.00 electrons, and dxy + dx²−y² − (dxz + dyz)/2 − dz² is +0.03, with z along the axis of Vzz. These counts move charge from anions to cations, so they compare only between sites with like neighbours, and to about 0.03 electron. A positive imbalance makes Vzz more positive, but uneven p orbitals, which aren't counted, often outweigh it.", "The gradient at Pt1, Pt2, Pt3 and Pt4 is what is left of large parts that cancel.", "The gradient at Ni is less sure than the known error says. In our repeats of gradients over 0.3 × 10²¹ V/m² that passed our other checks, our DFT code's and VASP's sizes differed by over a quarter at 17 of 48 sites of Ni, against 4% of the sites of most other elements.", "At Co and Ni, a coarser mesh of k-points may change the gradient by up to a quarter, or by 0.04 × 10²¹ V/m² where it is small.", "We haven't compared a gradient at Pt1, Pt2, Pt3 and Pt4 with measurement, so the known error doesn't cover it.", "Where the asymmetry is near 1, Vzz's sign and axis say little."]}, "run_times": {"this_property": ["Our DFT code, r²SCAN single point with electric field gradients (11 atoms, 1,280 k-points, spin-polarised): 2.4 min on 16 vCPUs (Intel Xeon).", "Our DFT code, r²SCAN single point with electric field gradients on a coarser k-mesh as a check (11 atoms, 600 k-points, spin-polarised): 99 s on 16 vCPUs (Intel Xeon).", "Our DFT code, r²SCAN single point (11 atoms, 600 k-points, spin-polarised): 1.9 min on 16 vCPUs (AMD EPYC).", "Together these used 95 vCPU-minutes."]}}